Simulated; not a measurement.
{"formula": "MnC6N2H4Br2", "space_group": "P2_1", "property": "piezoelectric response", "method": {"name": "r²SCAN+rVV10, from the Berry phases and stresses of strained cells, the Born charges and the vibrations at Γ, at 0 K, with those charges from Berry phases, and with the electronic permittivity in HSE06, in its magnetic order and averaged over that order's domains", "program": "dft", "known_error": "In our tests of r²SCAN on three crystals like wurtzite, d₃₃ was 2 to 20% from the measured one, and a soft crystal's coefficients, or those whose electrons' and atoms' parts largely cancel, can be much further off; none of those tests was on a magnet."}, "notes": ["Perturbation theory here doesn't take r²SCAN with spin, so the electronic permittivity, on which k² and g rest in part, is HSE06's. In our tests HSE06's electronic permittivity was 5% below the measured one in MnO, and 7 to 25% below PBEsol+U's in four oxides. The H nuclei's zero-point motion is left out, and can change the response greatly where a hydrogen bond is short or a group of atoms turns easily.", "The coefficients are the independent ones of one structural domain, in Voigt's notation, with x along a and y in the plane of a and b. e is for a held strain, and d for a free crystal. Both change sign in the inverted crystal.", "The remaining notes are on the crystal's structure and ground state.", "Without a U, the gap in r²SCAN+rVV10 of a compound with moments on an open d shell can be several times too narrow.", "r²SCAN+rVV10 can choose the wrong magnetic order, or give one to a crystal that really has none."], "caution": "Some of these results are doubtful; see the notes after them.", "values": {"largest_longitudinal_e_C_per_m2": 0.08, "largest_longitudinal_d_pC_per_N": null, "largest_shear_d_pC_per_N": null, "size_of_hydrostatic_d_pC_per_N": null, "largest_longitudinal_g_mV_m_per_N": null, "largest_thickness_coupling_k2_percent": 0.4, "largest_shear_thickness_coupling_k2_percent": null, "largest_clamped_film_e31f_C_per_m2": 0.1, "largest_harvesting_figure_GPa": 0.19, "e_C_per_m2": {"e14": 0.01, "e16": 0.04, "e21": 0.02, "e22": 0.05, "e23": 0.06, "e25": 0.02, "e34": 0.05, "e36": -0.01}, "d_pC_per_N": null, "elastic_constants_GPa": {"C11": 31.4, "C12": 12.2, "C13": 6.7, "C22": 47.9, "C23": 14.0, "C33": 12.6, "C44": 17.0, "C55": 3.0, "C66": 3.8, "C15": 0.2, "C25": -0.4, "C35": -0.9, "C46": -5.5}}, "structure": {"cell": {"a": 3.795, "b": 16.433, "c": 7.052, "beta": 96.02}, "sites": [["Mn", "2a", 0.0302, 0, 0.117], ["C", "2a", 0.012, 0.2368, 0.7314], ["C", "2a", 0.0002, 0.6656, 0.1563], ["C", "2a", 0.0488, 0.812, 0.1858], ["C", "2a", 0.0345, 0.3788, 0.5361], ["C", "2a", 0.0908, 0.2337, 0.5418], ["C", "2a", 0.0995, 0.3064, 0.4441], ["N", "2a", -0.035, 0.3817, 0.7187], ["N", "2a", 0.0077, 0.6091, 0.0598], ["H", "2a", 0.1096, 0.8164, 0.0393], ["H", "2a", 0.0422, 0.4366, 0.4628], ["H", "2a", 0.1435, 0.176, 0.4759], ["H", "2a", 0.1607, 0.3084, 0.2978], ["Br", "2a", 0.4326, 0.563, 0.6608], ["Br", "2a", 0.4851, 0.9389, 0.8885]], "relaxed_in": "r²SCAN+rVV10", "starting_structure": "a measured one from the Crystallography Open Database"}, "ground_state": {"method": "r²SCAN+rVV10", "program": "dft", "energy_above_hull_meV_per_atom": 248, "magnetic_order": "antiferromagnetic"}, "notes_on_the_results": {"notes": ["Strain coefficients, for a free crystal, as calculated but too unsure to count: d₁₄ = 7.0, d₁₆ = 20.2, d₂₁ = −0.6, d₂₂ = −0.6, d₂₃ = 6.3, d₂₅ = 7.7, d₃₄ = 3.9 and d₃₆ = 3.1 pC/N.", "The longitudinal e is largest in size along (x, y, z) = (0.16, 0.70, 0.70), at +0.08 C/m². Of that, −0.02 comes from the electrons with the atoms held, and +0.10 from the atoms' shifts.", "A plate's most nearly longitudinal thickness vibration has a coupling k² of up to 0.4%, with the plate's normal along (x, y, z) = (0.52, 0.43, 0.73). Along it, the static permittivity with the cell held is 4.7, and the stiffness against stretching is 19 GPa. A shear thickness vibration's k² is too unsure to count as a result, since a small error in the forces would change it by more than a quarter.", "In a film that its substrate holds in the plane, the transverse coefficient e₃₁,f, which is the charge on its faces for a stretch in the plane, is up to 0.10 C/m² in size, with the film's normal along (x, y, z) = (0.94, 0.19, 0.26). With that normal, e₃₁,f is −0.10 C/m² for a stretch along (x, y, z) = (−0.12, 0.96, −0.26), against −0.01 for one across that. Of the −0.10, +0.04 comes from the electrons with the atoms held, and −0.14 from the atoms' shifts, to which the vibration at 141 cm⁻¹ (43% Mn, 29% Br, 14% C and 12% N, by kinetic energy) gives −0.24. The harvesting figure e₃₁,f²/ε is up to 0.19 GPa, with the normal along (x, y, z) = (0.94, 0.20, 0.28), where the film's relative permittivity is 5.5.", "The strain coefficients d are too unsure to count one by one, since together they would change by more than a quarter with C₁₁, C₂₂, … C₆₆ each 1 GPa stiffer and the vibrations stiffer by their likely error. Most of that change comes from the elastic constants. So stiffened, the largest longitudinal d would be 4.7 pC/N, a plate's largest voltage coefficient g would be 105 mV m/N and the largest shear coefficient would be 10.5 pC/N. The hydrostatic coefficient is too unsure to count as a result, since a small error in the forces would change it by more than a quarter. The least principal strain coefficient for a field along the polar axis is too unsure to count as a result, since a small error in the forces would change it by more than a quarter.", "No total e here reaches 0.1 C/m², and two programs' values can differ by 0.02 C/m², so e and the figures that follow from it are rough.", "Those oversensitive figures came out as follows: the shear k² 1.7%, the largest longitudinal d 9.5 pC/N, a plate's largest g 210.1 mV m/N, the largest shear coefficient 21.6 pC/N, the hydrostatic coefficient 5.2 pC/N and the least principal strain coefficient −2.3 pC/N.", "The lowest vibration at Γ, at 14 cm⁻¹, is too near zero to tell whether the crystal would distort.", "For comparison, the crystal was relaxed again and calculated wholly in PBEsol, with a U of 3.9 eV on Mn, without dispersion forces. Its volume there is 7.0% larger. Its gap on the k-mesh is then 1.74 eV. That gives a largest longitudinal e of 0.09 C/m² and d of 14.2 pC/N, though a small error in the forces would change that d by more than a quarter. That relaxation, and any run in PBEsol with phonons or Berry phases, count in this record's times, but not in its values."]}, "run_times": {"this_property": ["r²SCAN+rVV10 finite-difference Γ-point phonons with their ground state (60 atoms, 20 k-points, spin-polarised): 3.8 h on 16 vCPUs (Intel Xeon).", "r²SCAN+rVV10 single point with Berry-phase polarisation, 194 runs (60 atoms, spin-polarised): from 74 s (4×4×4 k-mesh) to 7.0 min (5×5×5 k-mesh) on 16 vCPUs, summing to 8.4 h.", "HSE06 single point (60 atoms, 9 k-points, spin-polarised): 2.7 min on 16 vCPUs (Intel Xeon).", "HSE06 DFPT permittivity and Born charges with their ground state (60 atoms, 9 k-points, further k-points of its own for the field's response, spin-polarised): 48 min on 32 vCPUs (Intel Xeon).", "PBEsol+U single point (60 atoms, 12 k-points, spin-polarised): 29 s on 16 vCPUs (Intel Xeon).", "PBEsol+U relaxation, 3 runs (60 atoms, spin-polarised): from 32 s (10 k-points, 2 steps) to 2.4 min (12 k-points, 12 steps) on 16 vCPUs (Intel Xeon), summing to 4.4 min.", "PBEsol+U single point with band energies, 2 runs (60 atoms, 48 k-points, spin-polarised): 1.8 min (bands at 53 k-points) and 1.8 min (bands at 14 k-points) on 16 vCPUs.", "PBEsol+U DFPT Γ-point phonons, permittivity and Born charges with their ground state (60 atoms, 24 k-points, further k-points of its own for the field's response, spin-polarised): 57 min on 16 vCPUs (Intel Xeon).", "PBEsol+U single point with Berry-phase polarisation, 13 runs (60 atoms, 5×5×5 k-mesh, spin-polarised): 72 s to 4.3 min each on 16 vCPUs, summing to 33 min.", "Together these used 248 vCPU-hours."]}}